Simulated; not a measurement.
{"formula": "Rb4MnPu3S8", "space_group": "R-3m", "property": "relaxed structure and formation energy", "method": {"name": "r²SCAN+rVV10", "program": "dft", "known_error": "On compounds of Pa to Cm in our tests, with or without rVV10, it missed over 50 measured formation enthalpies by 0.07 to 0.08 eV per atom and 147 volumes by 2.2% on average."}, "notes": ["A learned potential took the relaxation's first steps, and DFT finished it. No distortion of lower symmetry was looked for, except any that an order of spins or orbitals brings, so the crystal may be unstable against one.", "The values with spin–orbit coupling rest on a further run, with no atom moved and the spins started along c. All the others leave it out. With Pa to Cm we haven't tested the coupling's effect on the formation energy against measurement, and it can differ much between functionals and between programs.", "The hull is built from a list of measured and predicted phases of these elements, in the same method. Most of those were relaxed by a learned potential and then loosely by DFT, which in a few left the potential's cell as it was.", "In our tests the cohesive energies of 22 transition metals missed by 0.4 eV per atom on average, and a compound carries its elements' errors in proportion.", "In our tests the cohesive energies of Th to Cm missed by up to 1 eV per atom.", "The density takes Pu's mass number as 244.", "The states at the Fermi level are averaged over about 0.1 eV.", "A label such as Rb1 counts that element's sites, in the structure's order.", "Our list of phases has no other structure of this formula, so none was compared.", "A partly filled 5f shell has several states in r²SCAN, and a calculation can end in one that is up to 0.1 eV per atom above the lowest, with another gap and another ranking of the magnetic orders.", "The moments on plutonium are the spins alone, without the orbital moment, which opposes the spin and is usually as large or larger. The real moments on plutonium, and their order, may be quite different, or they may vanish. With five 5f electrons plutonium's real moment is about 1 μB at most, and with six it is zero, so a larger spin here doesn't mean a larger real moment.", "Plutonium has no stable isotope, so this crystal is radioactive.", "Without a U, r²SCAN+rVV10 can turn an insulating sulfide or selenide with moments into a metal, as r²SCAN did GaV₄S₈ in our tests, though most such metals had no gap in HSE06 either.", "r²SCAN+rVV10 can give a metal moments that are too large, or that the real one lacks, and can choose the wrong order."], "caution": "Some of these results are doubtful; see the notes after them.", "values": {"formation_energy_eV_per_atom": -1.744, "energy_above_hull_meV_per_atom": 21, "cohesive_energy_eV_per_atom": 4.4, "band_gap_eV": 0.0, "states_at_fermi_level_per_eV_per_atom": 0.54, "unenhanced_sommerfeld_coefficient_mJ_per_K2_per_mol_of_atoms": 1.27, "density_g_per_cm3": 5.33, "volume_Å3_per_atom": 26.98, "magnetic_order": "ferrimagnetic", "kind_of_order_is_decided_in_this_method": true, "net_moment_μB_per_formula_unit": 9.0, "formation_energy_with_spin_orbit_eV_per_atom": -1.743, "band_gap_with_spin_orbit_eV": 0.0, "states_at_fermi_level_with_spin_orbit_per_eV_per_atom": 0.66, "dimensions_of_bonding": 3, "is_polar": false, "nearest_neighbours_Å": {"Mn–S": 2.7, "Pu–S": 2.77, "Rb–S": 3.27}, "neighbours": {"Rb1": "6 S at 3.36 Å [RbS₆ octahedron, angles 76 to 104°]", "Rb2": "6 S (2 at 3.27 and 4 at 3.30 Å) [RbS₆ octahedron, angles 74 to 106°]", "Mn": "6 S at 2.70 Å [MnS₆ octahedron, angles 85 to 95°]", "Pu": "6 S (4 at 2.77 and 2 at 2.78 Å) [PuS₆ octahedron, angles 83 to 97°]", "S1": "3 Pu at 2.78 Å and 3 Rb at 3.27 Å", "S2": "1 Mn at 2.70 Å, 2 Pu at 2.77 Å and 3 Rb (2 at 3.30 and 1 at 3.36 Å)"}, "lowest_mixture_of_other_formulas": [{"formula": "RbPuS2", "space_group": "R-3m", "share_of_atoms": 0.583, "formation_energy_eV_per_atom": -1.953, "structure_is_by_analogy": true}, {"formula": "Rb2Mn3S4", "space_group": "Ibam", "share_of_atoms": 0.188, "formation_energy_eV_per_atom": -1.315, "structure_is_from": "the Materials Project"}, {"formula": "Rb2PuS3", "space_group": "C2/m", "share_of_atoms": 0.167, "formation_energy_eV_per_atom": -1.693, "structure_is_from": "Alexandria"}, {"formula": "RbPu2S6", "space_group": "Immm", "share_of_atoms": 0.062, "formation_energy_eV_per_atom": -1.566, "structure_is_by_analogy": true}], "energy_above_that_mixture_meV_per_atom": 21}, "structure": {"cell": {"a": 8.118, "c": 22.687}, "sites": [["Rb", "3a", 0, 0, 0], ["Rb", "9e", 0.5, 0, 0], ["Mn", "3b", 0, 0, 0.5], ["Pu", "9d", 0.5, 0, 0.5], ["S", "6c", 0, 0, 0.2328], ["S", "18h", 0.1628, 0.8372, 0.5629]], "relaxed_in": "r²SCAN+rVV10", "before_relaxation": {"source": "a calculated one from the Alexandria database", "space_group": "R-3m", "cell": {"a": 8.138, "c": 22.826}, "sites": [["Rb", "3a", 0, 0, 0], ["Rb", "9e", 0.5, 0, 0], ["Mn", "3b", 0, 0, 0.5], ["Pu", "9d", 0.5, 0, 0.5], ["S", "6c", 0, 0, 0.2304], ["S", "18h", 0.1627, 0.8373, 0.5616]]}}, "notes_on_the_results": {"notes": ["Through its 6 S, Mn shares edges with 6 Pu. Through its 6 S, Pu shares edges with 2 Mn and 4 Pu. That count leaves out Rb.", "The formation energy is relative to bcc Rb, antiferromagnetic δ-Mn (lower in r²SCAN+rVV10 than its usual form), distorted δ-Pu (not its usual form, antiferromagnetic in r²SCAN+rVV10, unlike the real metal) and orthorhombic S₈.", "The Mn ions lie on a symmetry axis and, by a rough count from the net moment, may have their d level partly filled. Uniform strains that split it led to no clearly lower state, but no run started from a Jahn–Teller distortion that alternates from ion to ion. So r²SCAN+rVV10 could have missed a gap that needs such a distortion, or an order of the orbitals or charges.", "Any gap is under 0.05 eV. Its Fermi level lies less than 0.1 eV below a gap of about 0.4 eV, with 1 hole between them for every 16 atoms. r²SCAN puts the filled 5f levels of plutonium too high and the empty ones too low, which can close a gap, and then makes its magnetic order unreliable."]}, "run_times": {"relaxation_and_ground_state": ["The learned potential PET-OMat, first guess at the structure, which DFT may not use (16 atoms): 12 s on 4 vCPUs (AMD EPYC).", "r²SCAN+rVV10 single point (16 atoms, 25 k-points, spin-polarised): 1.8 min on 4 vCPUs (Intel Xeon).", "r²SCAN+rVV10 single point, 24 runs (spin-polarised): from 20 s (16 atoms, 4×4×4 k-mesh, light settings) to 13 min (32 atoms, 64 k-points, light settings) on 16 vCPUs (Intel Xeon), summing to 58 min.", "r²SCAN+rVV10 single point (32 atoms, 256 k-points, spin-polarised): 31 min on 32 vCPUs (Intel Xeon).", "r²SCAN+rVV10 relaxation, 2 runs (spin-polarised): 2.4 min (16 atoms, 100 k-points, 6 steps) and 16 min (32 atoms, 256 k-points, 4 steps) on 16 vCPUs (Intel Xeon).", "r²SCAN+rVV10 relaxation (32 atoms, 256 k-points, spin-polarised, 4 steps): 57 min on 32 vCPUs (Intel Xeon).", "r²SCAN+rVV10 single point with band energies, 2 runs (16 atoms, 8×8×8 k-mesh, spin-polarised): 65 s (bands at 20 k-points) and 1.9 min (bands at 65 k-points) on 16 vCPUs.", "r²SCAN+rVV10 single point with density of states (16 atoms, 4×4×4 k-mesh, 8×8×8 k-mesh for the density of states, spin-polarised): 66 s on 16 vCPUs (Intel Xeon).", "r²SCAN+rVV10+SOC single point with density of states (16 atoms, 4×4×4 k-mesh, 8×8×8 k-mesh for the density of states): 10 min on 16 vCPUs (Intel Xeon).", "Together these used 71 vCPU-hours."]}}